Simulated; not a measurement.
{"formula": "TlBa2PrCu2O7", "space_group": "P4/mmm", "property": "surface energy and band edges", "of": {"face": "(1 0 1)", "terminations": ["O, with Tl (out of TlPr) at 0.61 Å and O at 1.22 Å beneath it as cut", "O, with Pr (out of TlPr) at 0.46 Å, O at 0.92 Å and Ba at 1.56 Å beneath it as cut"]}, "method": {"name": "r²SCAN on a slab", "program": "our DFT code"}, "notes": ["The cut isn't flat, but goes round some atoms.", "The cut breaks 15.5 Ba–O (2.80 to 2.94 Å), 3.9 Cu–O (1.95 Å), 3.9 Pr–O (2.49 Å) and 3.9 Tl–O (2.75 Å) bonds per nm², besides 1.9 Cu–O (2.54 Å) contacts, for the two new faces together.", "The slab's two sides differ, so its energy and stress are their means, and any pair of numbers is in the order of the terminations.", "The slab is bare and stoichiometric. A learned potential (PET-OMat) chose its cut.", "The values leave out spin–orbit coupling.", "The remaining notes are on the crystal's structure and ground state.", "Pr is calculated as trivalent, with its 4f electrons held in the core, so their moment and levels are left out. Its PAW file is pslibrary's, regenerated with an added f projector that was set by agreement with VASP.", "Pr's filled 4f level can really lie above the anions' bands, and narrow the gap greatly.", "The ground state's values with spin–orbit coupling are our DFT code's without it, plus the changes that VASP finds in r²SCAN, since our DFT code can't add it with our PAW files that hold 4f electrons in the core.", "r²SCAN can choose the wrong magnetic order, or give one to a crystal that really has none."], "caution": "Some of these results are doubtful; see the notes after them.", "structure": {"cell": {"a": 3.892, "c": 12.68}, "sites": [["Tl", "1a", 0, 0, 0], ["Ba", "2h", 0.5, 0.5, 0.2034], ["Pr", "1d", 0.5, 0.5, 0.5], ["Cu", "2g", 0, 0, 0.3638], ["O", "1c", 0.5, 0.5, 0], ["O", "2g", 0, 0, 0.1636], ["O", "4i", 0, 0.5, 0.3771]], "relaxed_in": "r²SCAN", "starting_structure": "a calculated one from the Open Quantum Materials Database", "slab": {"atoms": 130, "thickness_A": 18.6, "surface_cell": {"a": 7.78, "b": 13.82, "gamma": 73.6}}}, "values": {"mean_surface_energy_J_per_m2": null, "ionisation_energy_eV": null, "electron_affinity_eV": null}, "ground_state": {"method": "r²SCAN", "program": "our DFT code", "energy_above_hull_meV_per_atom": 0, "magnetic_order_without_4f_moments": "antiferromagnetic"}, "notes_on_the_results": {"notes": ["As cut, the slab seems to have an electric field inside, from a polar cut or from charge that passes between its sides, and it wasn't relaxed. Another termination of this face needn't have one. Such a field tilts a slab's levels, and makes its energy depend on its thickness. So its figures are unreliable, and none is given as a value.", "The remaining notes are on the crystal's structure and ground state.", "Without a U, the gap in r²SCAN of a compound with moments on an open d shell can be several times too narrow."], "on_the_method": {"known_error": "None applies, since it gives no value."}}, "run_times": {"this_property": ["The learned potential PET-OMat, first guess at the structure, which DFT may not use (26 atoms): 8 s on 4 vCPUs (Intel Xeon).", "The learned potential PET-OMat, screening and relaxations of candidate slabs, 7 runs: from 11 s (at most 96 atoms) to 6.1 min (at most 200 atoms, 9 faces) on 16 vCPUs, summing to 15 min.", "Our DFT code, r²SCAN relaxation in a fixed cell, 9 runs (spin-polarised, cell with vacuum): from 1.8 min (78 atoms, 6 k-points, 7 steps) to 24 min (156 atoms, 15 k-points, 9 steps) on 16 vCPUs, summing to 81 min.", "Our DFT code, r²SCAN relaxation in a fixed cell (130 atoms, 15 k-points, spin-polarised, cell with vacuum, 6 steps): 11 min on 32 vCPUs (Intel Xeon).", "Our DFT code, r²SCAN single point, 23 runs (spin-polarised): from 31 s (26 atoms, 108 k-points) to 27 min (156 atoms, 28 k-points, cell with vacuum) on 16 vCPUs, summing to 2.4 h.", "Our DFT code, r²SCAN single point, 4 runs (130 atoms, spin-polarised, cell with vacuum): from 6.3 min to 16 min (both of those: 28 k-points) on 32 vCPUs (AMD EPYC), summing to 43 min.", "Our DFT code, r²SCAN single point with band energies, 3 runs (spin-polarised): from 31 s (26 atoms, 64 k-points, bands at 1 k-point) to 10 min (130 atoms, 12 k-points, bands at 14 k-points, cell with vacuum) on 16 vCPUs, summing to 16 min.", "Our DFT code, r²SCAN single point with band energies (26 atoms, 16 k-points, bands at 1 k-point, spin-polarised): 33 s on 4 vCPUs (Intel Xeon).", "Our DFT code, HSE06 single point with band energies (26 atoms, 16 k-points, bands at 1 k-point, spin-polarised): 6.5 min on 16 vCPUs (Intel Xeon).", "Our DFT code, HSE06 single point, with its SCF unconverged (78 atoms, 6 k-points, spin-polarised, cell with vacuum): 27 min on 32 vCPUs (Intel Xeon).", "Our DFT code, HSE06 single point, unfinished (78 atoms, 6 k-points, spin-polarised, cell with vacuum): 20 h on 32 vCPUs (Intel Xeon).", "Together these used 753 vCPU-hours.", "These runs were for 7 cuts of its faces together."]}}